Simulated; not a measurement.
{"formula": "LiGaBr4", "space_group": "P2_1/c", "property": "electric field gradients and quadrupole couplings", "method": {"name": "r²SCAN+rVV10", "program": "dft", "known_error": "In our tests on 74 crystals, 83 quadrupole couplings of various elements lay typically 10% from the measured ones, and within 25% four times in five, though small ones can be far off."}, "notes": ["The gradients are for atoms at rest. Vzz is the tensor's principal value of largest size. A coupling is the size of eQVzz/h, for the isotope's tabulated quadrupole moment Q (Stone, IAEA, INDC(NDS)-0833, 2021). A site's number counts its element's sites in the structure's order.", "The remaining notes are on the crystal's structure and ground state.", "The gap of a halide in r²SCAN+rVV10 is typically 25 to 35% too narrow, by our tests."], "caution": "Some of these results are doubtful; see the notes after them.", "structure": {"cell": {"a": 7.38, "b": 6.736, "c": 13.48, "beta": 92.85}, "sites": [["Li", "4e", 0.1482, 0.0088, 0.3733], ["Ga", "4e", 0.2984, 0.1772, 0.5998], ["Br", "4e", 0.0632, 0.1745, 0.187], ["Br", "4e", 0.1892, 0.6474, 0.067], ["Br", "4e", 0.3122, 0.1726, 0.945], ["Br", "4e", 0.4315, 0.6867, 0.8052]], "relaxed_in": "r²SCAN+rVV10", "starting_structure": "a calculated one from the Materials Project"}, "values": {"sites": {"Li": {"Vzz_1e21_V_per_m2": 0.036, "asymmetry": 0.62, "isotope": "7Li", "quadrupole_coupling_size_MHz": 0.034, "highest_NQR_line_MHz": 0.018}, "Ga": {"Vzz_1e21_V_per_m2": 2.41, "asymmetry": 0.97, "isotope": "69Ga", "quadrupole_coupling_size_MHz": 9.95, "highest_NQR_line_MHz": 5.7}, "Br1": {"Vzz_1e21_V_per_m2": 34.1, "asymmetry": 0.33, "Vzz_axis": "towards a neighbouring Ga", "isotope": "79Br", "quadrupole_coupling_size_MHz": 255, "highest_NQR_line_MHz": 130}, "Br2": {"Vzz_1e21_V_per_m2": 33.3, "asymmetry": 0.09, "Vzz_axis": "towards a neighbouring Ga", "isotope": "79Br", "quadrupole_coupling_size_MHz": 249, "highest_NQR_line_MHz": 125}, "Br3": {"Vzz_1e21_V_per_m2": 38.6, "asymmetry": 0.25, "Vzz_axis": "towards a neighbouring Ga", "isotope": "79Br", "quadrupole_coupling_size_MHz": 288, "highest_NQR_line_MHz": 146}, "Br4": {"Vzz_1e21_V_per_m2": 41.5, "asymmetry": 0.19, "Vzz_axis": "towards a neighbouring Ga", "isotope": "79Br", "quadrupole_coupling_size_MHz": 310, "highest_NQR_line_MHz": 156}}}, "ground_state": {"method": "r²SCAN+rVV10", "program": "dft", "energy_above_hull_meV_per_atom": 0, "magnetic_order": "none"}, "notes_on_the_results": {"notes": ["By Löwdin's projections, Br1's p orbital along the axis of Vzz holds 1.58 electrons, and the two across it 1.91 each on average; Br3's p orbital along the axis of Vzz holds 1.55 electrons, and the two across it 1.91 each on average; Br4's p orbital along the axis of Vzz holds 1.54 electrons, and the two across it 1.91 each on average. These counts move charge from anions to cations, so they compare only between sites with like neighbours, and to about 0.03 electron. In our tests such counts followed large changes of a gradient, but not always those of about 10%.", "Where the asymmetry is near 1, Vzz's sign and axis say little."]}, "run_times": {"this_property": ["r²SCAN+rVV10 single point with electric field gradients (24 atoms, 60 k-points): 15 s on 16 vCPUs (AMD EPYC).", "r²SCAN+rVV10 single point (24 atoms, 60 k-points): 20 s on 16 vCPUs (AMD EPYC).", "Together these used 9.3 vCPU-minutes."]}}